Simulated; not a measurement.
{"formula": "NaTlMn2I8", "space_group": "P-3", "property": "Bader charges", "method": {"name": "r²SCAN+U+rVV10 (U = 1.7 eV on Mn), with Bader's analysis of the density", "program": "our DFT code", "known_error": "In our tests on over 100 crystals, our DFT code's and VASP's mean charges of an element differed by 0.01 e in the median, and by about 0.3 e at most, in perchlorates, where our DFT code's match a calculation with all the electrons."}, "notes": ["A Bader charge is not an oxidation state: in a salt it's usually smaller, and in an alloy it also counts how the atoms share the space.", "Our own script averages the atoms' charges, and gives any maximum of the density on a bond between two like atoms of a non-metal or metalloid to those atoms.", "Electrons between the atoms, as in an electride, count as an atom's unless the density has a maximum there.", "The values leave out spin–orbit coupling.", "The remaining notes are on the crystal's structure and ground state.", "r²SCAN+U+rVV10 can choose the wrong magnetic order, or give one to a crystal that really has none."], "caution": "The crystal's structure or ground state is in some doubt; see the notes after the results.", "values": {"mean_charges_e": {"Na": 0.85, "Tl": 0.74, "Mn": 1.15, "I": -0.49}, "mean_basin_volumes_Å3": {"Na": 9.7, "Tl": 38.7, "Mn": 15.5, "I": 48.8}}, "structure": {"cell": {"a": 7.045, "c": 10.978}, "sites": [["Na", "1a", 0, 0, 0], ["Tl", "1b", 0, 0, 0.5], ["Mn", "2d", "1/3", "2/3", 0.2618], ["I", "2d", "1/3", "2/3", 0.5038], ["I", "6g", 0.0299, 0.3417, 0.8113]], "relaxed_in": "r²SCAN+U+rVV10 (U = 1.7 eV on Mn)", "starting_structure": "a calculated one from the Alexandria database"}, "ground_state": {"method": "r²SCAN+U+rVV10", "program": "our DFT code", "energy_above_hull_meV_per_atom": 173, "magnetic_order": "ferromagnetic", "kind_of_order_is_decided_in_this_method": false}, "notes_on_the_results": {"notes": ["The remaining notes are on the crystal's structure and ground state.", "The magnetic order is undecided, since the lowest states are too close to rank with confidence.", "The Mn ions lie on a symmetry axis and, by a rough count from the net moment, may have their d level partly filled. Uniform strains that split it led to no clearly lower state, but no run started from a Jahn–Teller distortion that alternates from ion to ion. So r²SCAN+U+rVV10 could have missed a gap that needs such a distortion, or an order of the orbitals or charges.", "The crystal comes out as a metal with its U, which suits insulators: a U favours moments, and an order of charges or orbitals that would open a gap can be missed.", "Spin–orbit coupling takes the ground state's density of states at the Fermi level from 0.44 to 0.62 per eV per atom. So large a change may come from a sharp peak, and is then unreliable."]}, "run_times": {"this_property": ["Our DFT code, r²SCAN+U+rVV10 single point with Bader charges (12 atoms, 192 k-points, spin-polarised): 80 s on 16 vCPUs (Intel Xeon)."]}}